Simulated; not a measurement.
{"formula": "NaLi2PuCl6", "space_group": "R3", "property": "relaxed structure and formation energy", "method": {"name": "r²SCAN", "program": "dft", "known_error": "On compounds of Pa to Cm in our tests, with or without rVV10, it missed over 50 measured formation enthalpies by 0.07 to 0.08 eV per atom and 147 volumes by 2.2% on average."}, "notes": ["A learned potential took the relaxation's first steps, and DFT finished it. No distortion of lower symmetry was looked for, except any that an order of spins or orbitals brings, so the crystal may be unstable against one.", "The values with spin–orbit coupling rest on a further run, with no atom moved and the spins started along c. All the others leave it out. With Pa to Cm we haven't tested the coupling's effect on the formation energy against measurement, and it can differ much between functionals and between programs.", "The hull is built from a list of measured and predicted phases of these elements, in the same method. Most of those were relaxed by a learned potential and then loosely by DFT, which in a few left the potential's cell as it was.", "In our tests the cohesive energies of Th to Cm missed by up to 1 eV per atom.", "The density takes Pu's mass number as 244.", "A label such as Li1 counts that element's sites, in the structure's order.", "The formation energy is relative to bcc Na, bcc Li, distorted δ-Pu (not its usual form, antiferromagnetic in r²SCAN, unlike the real metal) and Cl₂ molecules.", "Our list of phases has no other structure of this formula, so none was compared.", "A partly filled 5f shell has several states in r²SCAN, and a calculation can end in one that is up to 0.1 eV per atom above the lowest, with another gap and another ranking of the magnetic orders.", "The moments on plutonium are the spins alone, without the orbital moment, which opposes the spin and is usually as large or larger. The real moments on plutonium, and their order, may be quite different, or they may vanish. With five 5f electrons plutonium's real moment is about 1 μB at most, and with six it is zero, so a larger spin here doesn't mean a larger real moment.", "Plutonium has no stable isotope, so this crystal is radioactive.", "With spin–orbit coupling a gap in r²SCAN is usually too narrow, so it needn't be nearer the real one than the gap without.", "r²SCAN can choose the wrong magnetic order, or give one to a crystal that really has none."], "caution": "Some of these results are doubtful; see the notes after them.", "structure": {"cell": {"a": 6.711, "c": 18.218}, "sites": [["Na", "3a", 0, 0, 0], ["Li", "3a", 0, 0, 0.2026], ["Li", "3a", 0, 0, 0.7063], ["Pu", "3a", 0, 0, 0.5058], ["Cl", "9b", 0.0349, 0.3422, 0.7721], ["Cl", "9b", 0.0456, 0.7031, 0.2712]], "relaxed_in": "r²SCAN", "before_relaxation": {"source": "a calculated one from the Alexandria database", "space_group": "R3", "cell": {"a": 6.745, "c": 18.586}, "sites": [["Na", "3a", 0, 0, 0], ["Li", "3a", 0, 0, 0.2029], ["Li", "3a", 0, 0, 0.7058], ["Pu", "3a", 0, 0, 0.5071], ["Cl", "9b", 0.0284, 0.3421, 0.7716], ["Cl", "9b", 0.0491, 0.7042, 0.2708]]}}, "values": {"formation_energy_eV_per_atom": -2.206, "energy_above_hull_meV_per_atom": 26, "cohesive_energy_eV_per_atom": 3.73, "band_gap_eV": 1.14, "gap_is_direct": true, "least_direct_gap_eV": 1.14, "density_g_per_cm3": 3.46, "volume_Å3_per_atom": 23.69, "magnetic_order": "ferromagnetic", "kind_of_order_is_decided_in_this_method": false, "net_moment_μB_per_formula_unit": 5.0, "formation_energy_with_spin_orbit_eV_per_atom": -2.195, "band_gap_with_spin_orbit_eV": 0.98, "dimensions_of_bonding": 3, "is_polar": true, "nearest_neighbours_Å": {"Li–Cl": 2.5, "Pu–Cl": 2.73, "Na–Cl": 2.76}, "neighbours": {"Na": "6 Cl (3 at 2.76 and 3 at 2.84 Å) [NaCl₆ octahedron, angles 79 to 104°]", "Li1": "6 Cl (3 at 2.50 and 3 at 2.74 Å) [LiCl₆ octahedron, angles 83 to 97°]", "Li2": "6 Cl (3 at 2.50 and 3 at 2.78 Å) [LiCl₆ octahedron, uneven bonds, angles 80 to 99°]", "Pu": "6 Cl (3 at 2.73 and 3 at 2.74 Å) [PuCl₆ octahedron, angles 82 to 102°]", "Cl1": "2 Li at 2.50 and 2.74 Å, 1 Pu at 2.73 Å and 1 Na at 2.84 Å", "Cl2": "2 Li at 2.50 and 2.78 Å, 1 Pu at 2.74 Å and 1 Na at 2.76 Å"}, "shortest_distances_of_other_pairs_Å": {"Li–Pu": 3.65, "Na–Li": 3.69}, "lowest_mixture_of_other_formulas": [{"formula": "LiCl", "space_group": "Fm-3m", "share_of_atoms": 0.4, "formation_energy_eV_per_atom": -2.071, "structure_is_from": "the Materials Project"}, {"formula": "PuCl3", "space_group": "P6_3/m", "share_of_atoms": 0.4, "formation_energy_eV_per_atom": -2.462, "structure_is_from": "the Materials Project"}, {"formula": "NaCl", "space_group": "Fm-3m", "share_of_atoms": 0.2, "formation_energy_eV_per_atom": -2.098, "structure_is_from": "the Materials Project"}], "energy_above_that_mixture_meV_per_atom": 26}, "notes_on_the_results": {"notes": ["Through its 6 Cl, Na shares a face with 1 Li, edges with 3 Li, and corners with 3 Li and 6 Pu. Through its 6 Cl, Li1 shares a face with 1 Na, edges with 3 Pu, and corners with 3 Na and 6 Li (Li–Cl–Li 137 to 141°). Through its 6 Cl, Li2 shares a face with 1 Pu, edges with 3 Na, and corners with 6 Li (Li–Cl–Li 137 to 141°) and 3 Pu. Through its 6 Cl, Pu shares a face with 1 Li, edges with 3 Li, and corners with 6 Na and 3 Li.", "The magnetic order is undecided, since the lowest states are too close to rank with confidence.", "A distortion to a lower symmetry strains the crystal by up to 0.2% and shifts atoms by up to 0.05 Å, which is averaged out in the structure that is given. Before that averaging, Pu has 6 Cl at 2.72 to 2.75 Å.", "The band gap is direct, at the zone-boundary point k = (0, 0.5, 1). Both edges of the gap belong to the majority spin. The conduction bands are as low at a point near k = (0.38, −0.3, 0.53), to within 0.01 eV. r²SCAN puts the filled 5f levels of plutonium too high and the empty ones too low, so the real gap may be much wider than r²SCAN's, as it was by 1.5 to 2 eV in our tests of three dioxides. Here k is in the reciprocal axes of the conventional cell."]}, "run_times": {"relaxation_and_ground_state": ["The learned potential PET-OMat, first guess at the structure, which DFT may not use (10 atoms): 10 s on 4 vCPUs (AMD EPYC).", "r²SCAN single point, 3 runs (spin-polarised): from 29 s (10 atoms, 4×4×4 k-mesh, light settings) to 61 s (20 atoms, 32 k-points, light settings) on 4 vCPUs (Intel Xeon), summing to 2.2 min.", "r²SCAN single point, 9 runs (spin-polarised): from 29 s (10 atoms, 196 k-points) to 12 min (40 atoms, 64 k-points) on 16 vCPUs (Intel Xeon), summing to 40 min.", "r²SCAN relaxation, 5 runs (spin-polarised): from 1.8 min (10 atoms, 98 k-points, 8 steps) to 27 min (40 atoms, 64 k-points, 2 steps) on 16 vCPUs (Intel Xeon), summing to 84 min.", "r²SCAN relaxation, with its SCF unconverged (20 atoms, 24 k-points, spin-polarised): 2.1 min on 16 vCPUs (Intel Xeon).", "r²SCAN single point with band energies, 2 runs (10 atoms, 180 k-points, spin-polarised): 3.8 min (bands at 69 k-points) and 4.1 min (bands at 115 k-points) on 16 vCPUs (Intel Xeon).", "r²SCAN single point with band energies (10 atoms, 3×3×3 k-mesh, bands at 18 k-points, spin-polarised): 2.3 min on 4 vCPUs (Intel Xeon).", "r²SCAN+SOC single point with band energies, 2 runs (10 atoms, 3×3×3 k-mesh): 3.7 min (bands at 18 k-points) and 9.1 min (with a search for the band edges over many further k-points) on 16 vCPUs (Intel Xeon).", "Together these used 40 vCPU-hours."]}}